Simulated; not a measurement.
{"formula": "Sr3LaMnCrO8", "space_group": "Amm2", "property": "band gap and magnetic moments under pressure", "method": {"name": "r²SCAN+U (U = 1.7 eV on Mn and 1 eV on Cr), from cells of slightly less and more volume with the shape and atoms relaxed, at 0 K", "program": "dft", "known_error": "In our tests of r²SCAN on nine mostly stiff crystals without moments, the gap's dE/d ln V was on average 1.0 eV from the measured one and its dE/dP 7 meV per GPa, though a soft crystal's error per GPa can be many times that, and those tests say nothing of a magnet's slopes."}, "notes": ["The remaining notes are on the crystal's structure and ground state.", "In our tests on oxides, the gap in r²SCAN with a U missed measured ones by 0.5 eV on average, and was about as often too wide as too narrow.", "r²SCAN+U can choose the wrong magnetic order, or give one to a crystal that really has none."], "caution": "Some of these results are doubtful; see the notes after them.", "structure": {"cell": {"a": 5.405, "b": 5.415, "c": 12.484}, "sites": [["Sr", "2a", 0, 0, 0], ["Sr", "2a", 0, 0, 0.2856], ["Sr", "2b", 0.5, 0, 0.4975], ["La", "2b", 0.5, 0, 0.7831], ["Mn", "2a", 0, 0, 0.6396], ["Cr", "2b", 0.5, 0, 0.1398], ["O", "2a", 0, 0, 0.4859], ["O", "2a", 0, 0, 0.8005], ["O", "2b", 0.5, 0, 0.3014], ["O", "2b", 0.5, 0, 0.9735], ["O", "8f", 0.2476, 0.2423, 0.6437]], "relaxed_in": "r²SCAN+U (U = 1.7 eV on Mn and 1 eV on Cr)", "starting_structure": "a calculated one from the Materials Project"}, "values": {"gap_slope_with_pressure_meV_per_GPa": 5.7, "gap_slope_with_log_volume_eV": -0.83, "least_direct_gap_slope_with_log_volume_eV": -1.59, "log_moment_slope_with_log_volume": 0.37, "hydrostatic_bulk_modulus_GPa": 147}, "ground_state": {"method": "r²SCAN+U", "program": "dft", "energy_above_hull_meV_per_atom": 0, "band_gap_eV": 1.32, "magnetic_order": "ferrimagnetic"}, "notes_on_the_results": {"notes": ["With 2% less and more volume (steps of 0.02 in ln V), and the shape and atoms relaxed, in the same magnetic order, the pressure changes by +3.08 and −2.80 GPa, which is a bulk modulus of 147 GPa. Each 1% of volume changes a by 0.33%, b by 0.34% and c by 0.33%.", "The r²SCAN+U gap changes by +17 meV when squeezed and by −17 meV when stretched, so dE/d ln V is −0.83 eV and dE/dP is 5.7 meV per GPa.", "The least direct gap changes by +32 meV when squeezed and by −32 meV when stretched, so its dE/d ln V is −1.59 eV and its dE/dP is 10.8 meV per GPa.", "The integral of the spin density's size, which is 0.45 μB per atom, changes by −0.73% when squeezed and by +0.74% when stretched, so d ln m/d ln V is 0.37.", "A slope of under 1 eV in the volume is within the method's error, so even its sign is unsure."]}, "run_times": {"this_property": ["r²SCAN+U relaxation in a fixed cell, 6 runs (14 atoms, 200 k-points, spin-polarised): from 30 s (2 steps) to 43 s (4 steps) on 16 vCPUs (AMD EPYC), summing to 3.7 min.", "r²SCAN+U single point with band energies, 3 runs (14 atoms, 200 k-points, bands at 48 k-points, spin-polarised): 23 to 27 s each on 16 vCPUs (AMD EPYC), summing to 74 s.", "Together these used 79 vCPU-minutes."]}}